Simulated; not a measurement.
{"formula": "Ba3Zn3(TeO6)(PO4)2", "space_group": "P321", "property": "band gap under pressure", "method": {"name": "r²SCAN, from cells of slightly less and more volume with the shape and atoms relaxed, at 0 K", "program": "dft", "known_error": "In our tests of r²SCAN on nine mostly stiff crystals without moments, the gap's dE/d ln V was on average 1.0 eV from the measured one and its dE/dP 7 meV per GPa, though a soft crystal's error per GPa can be many times that."}, "notes": ["The slopes leave out spin–orbit coupling, which can change them.", "The remaining notes are on the crystal's structure and ground state.", "The gap in r²SCAN is typically 20 to 30% too narrow, by our tests."], "values": {"gap_slope_with_pressure_meV_per_GPa": 45.1, "gap_slope_with_log_volume_eV": -3.85, "least_direct_gap_slope_with_log_volume_eV": -4.08, "hydrostatic_bulk_modulus_GPa": 85.3}, "structure": {"cell": {"a": 8.486, "c": 5.294}, "sites": [["Ba", "3e", 0.438, 0, 0], ["Zn", "3f", 0.7657, 0, 0.5], ["P", "2d", "1/3", "2/3", 0.535], ["Te", "1a", 0, 0, 0], ["O", "2d", "1/3", "2/3", 0.2463], ["O", "6g", 0.0982, 0.2164, 0.207], ["O", "6g", 0.1879, 0.7069, 0.645]], "relaxed_in": "r²SCAN", "starting_structure": "a measured one from the Crystallography Open Database"}, "ground_state": {"method": "r²SCAN", "program": "dft", "energy_above_hull_meV_per_atom": 0, "band_gap_eV": 3.74, "band_gap_with_spin_orbit_eV": 3.74, "magnetic_order": "none"}, "notes_on_the_results": {"notes": ["With 2% less and more volume (steps of 0.02 in ln V), and the shape and atoms relaxed, the pressure changes by +1.76 and −1.65 GPa, which is a bulk modulus of 85.3 GPa. Each 1% of volume changes a by 0.44% and c by 0.12%.", "The r²SCAN gap changes by +76 meV when squeezed and by −78 meV when stretched, so dE/d ln V is −3.85 eV and dE/dP is 45.1 meV per GPa.", "The least direct gap changes by +79 meV when squeezed and by −84 meV when stretched, so its dE/d ln V is −4.08 eV and its dE/dP is 47.9 meV per GPa."]}, "run_times": {"this_property": ["r²SCAN relaxation in a fixed cell, 5 runs (23 atoms, 144 k-points): from 14 s (1 step) to 33 s (5 steps) on 16 vCPUs (AMD EPYC), summing to 2.0 min.", "r²SCAN single point with band energies, 3 runs (23 atoms, 36 k-points, bands at 16 k-points): 28 to 30 s each on 4 vCPUs (AMD EPYC), summing to 87 s.", "Together these used 38 vCPU-minutes."]}}